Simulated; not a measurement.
{"formula": "Na2Cr2O7", "space_group": "P-1", "property": "orbital make-up of the electronic states", "method": {"name": "r²SCAN, with Löwdin's projections of the states", "program": "our DFT code", "known_error": "In our tests on 61 crystals, our DFT code and VASP agreed within 0.05 eV on a centre and 1 point on a share nine times in ten, but another choice of orbitals often changes a share by 10 to 60% of itself, and typically moves a centre by 0.1 eV, or by 0.3 for an early metal's d and 0.7 for a metal's p."}, "notes": ["Our DFT code projects the states on free atoms' orbitals, made orthogonal by Löwdin's method, and our own script averages over energy, so counts and shares are approximate.", "A shell's centre is the mean energy of the middle 80% of its filled states, over all its element's atoms, and its marks are the means around their 10% and 90% points. Its count includes its share of the bonds, so a formally empty shell has one too.", "What a shell has below the lowest energy that is counted, as in the 2s bands of N, O and F, is left out, so its count can be short.", "Energies are from the valence-band top, and states are counted down to −12 eV. A shell may have gaps between its marks, so its centre is a mean and needn't be a level. Weight in a distant band can pull a mark far out, and the centre too.", "The shares of the highest filled and the lowest empty state are means over any states that are degenerate with them. Those within 0.3 eV can differ, since a flatter band nearby can outweigh that state.", "The rest of the states lies in shells that aren't named, such as most elements' outer s, or in no orbital, as between the atoms. Most metals' empty p shells aren't projected on, so their neighbours' counts and shares take in part of that weight.", "The remaining notes are on the crystal's structure and ground state.", "In a chromate or an alkali metal's vanadate, the gap in r²SCAN can be too wide, as four were by 15 to 23% in our tests."], "caution": "The crystal's structure or ground state is in some doubt; see the notes after the results.", "values": {"filled_shells": {"Cr 3d": {"electrons_per_atom": 3.9, "centre_eV": -3.53, "lower_mark_eV": -4.4, "upper_mark_eV": -2.6}, "O 2p": {"electrons_per_atom": 4.7, "centre_eV": -2.0, "lower_mark_eV": -4.0, "upper_mark_eV": -0.4}}, "shares_within_0.3_eV_of_the_valence_band_top_percent": {"O 2p": 99, "the rest": 1}, "shares_within_0.3_eV_of_the_conduction_band_bottom_percent": {"Cr 3d": 55, "O 2p": 39, "the rest": 6}, "shares_of_the_highest_filled_state_percent": {"O 2p": 99, "the rest": 1}, "shares_of_the_lowest_empty_state_percent": {"Cr 3d": 56, "O 2p": 38, "the rest": 6}}, "structure": {"cell": {"a": 6.95, "b": 6.969, "c": 7.322, "alpha": 62.74, "beta": 85.12, "gamma": 82.86}, "sites": [["Na", "2i", 0.128, 0.2312, 0.3317], ["Na", "2i", 0.3404, 0.3855, 0.7456], ["Cr", "2i", 0.156, 0.7489, 0.2434], ["Cr", "2i", 0.3666, 0.8709, 0.8033], ["O", "2i", 0.0021, 0.3905, 0.7779], ["O", "2i", 0.0618, 0.8926, 0.3542], ["O", "2i", 0.2457, 0.7144, 0.7612], ["O", "2i", 0.3325, 0.5828, 0.3727], ["O", "2i", 0.2468, 0.9244, 0.0008], ["O", "2i", 0.3714, 0.1049, 0.6076], ["O", "2i", 0.4176, 0.2416, 0.1229]], "relaxed_in": "r²SCAN", "starting_structure": "a calculated one from the Materials Project"}, "ground_state": {"method": "r²SCAN", "program": "our DFT code", "energy_above_hull_meV_per_atom": 0, "magnetic_order": "none"}, "notes_on_the_results": {"notes": ["The remaining notes are on the crystal's structure and ground state.", "The crystal's relaxation moved far from the starting structure."]}, "run_times": {"this_property": ["Our DFT code, r²SCAN single point with density of states (22 atoms, 4×4×4 k-mesh, 648-point k-mesh for the density of states): 72 s on 16 vCPUs (AMD EPYC)."]}}